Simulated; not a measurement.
{"formula": "LaNiPdSnAs", "space_group": "P4/nmm", "property": "optical response and colour of a metal", "method": {"name": "r²SCAN", "program": "dft", "known_error": "In our tests on 21 metals, its reflectance near 633 nm missed the measured one by 4 percentage points in the median, but by 19 to 28 in copper, TiN and AuAl₂, and in an earlier test by 38 in VN."}, "notes": ["The spectrum is that of independent particles, without local fields or spin–orbit coupling. The free electrons' damping isn't calculated, but taken as 0.1 eV. The transitions between bands are smeared by 0.1 eV, and their lifetimes, which would smooth peaks and dips, are left out.", "A reflectance is a flat surface's at normal incidence, and the colour is that of its mirror reflection in daylight. They and ε are means over polarisations. The film is free-standing and has that mean ε, and the sunlight is AM1.5G. The sphere is far smaller than the wavelength, and a value for a range is a mean over photon energy.", "r²SCAN misplaces the f levels of La, so the transitions from or to them are unreliable.", "The lowest plasmon is taken as the first energy at which ε₁ rises through zero with an ε₂ under 2, or under 5 if that zero is sharp. The strongest peak of energy loss can lie far higher. Over 8 eV ε₁ often grazes zero, so the plasmon can be many eV wide, and another zero could have counted. Its energy hasn't been tested against measurement."], "values": {"unscreened_plasma_energy_of_free_electrons_eV": 3.6, "least_unscreened_plasma_energy_over_polarisations_eV": 1.79, "polarisation_of_plasmon_and_onset": "across c", "lowest_plasmon_eV": 13.68, "interband_onset_eV": null, "reflectance_percent": {"450 nm": 46, "550 nm": 47, "633 nm": 53, "650 nm": 54}, "permittivity_at_633_nm": {"ε1": -3.2, "ε2": 15}, "interband_ε2": {"0.5 eV": 43, "0.75 eV": 49, "1 eV": 39, "1.25 eV": 27, "1.5 eV": 19, "2 eV": 14, "3 eV": 8.8, "5 eV": 7.2}, "plasmonic_quality_−ε1/ε2_at_633_nm": 0.22, "colour_CIELAB": {"L*": 75, "a*": 2, "b*": 3, "C*": 4}, "sunlight_absorbed_by_an_opaque_piece_percent": 43, "daylight_through_a_10_nm_film_percent": 33, "width_of_hyperbolic_range_eV": 0.0, "absorption_of_a_small_sphere_in_water_um2_per_um3": {"400 to 700 nm": 20, "700 to 1350 nm": 6.1}, "mean_interband_ε2_from_800_to_2500_nm": 36}, "structure": {"origin_choice": 2, "cell": {"a": 4.464, "c": 9.978}, "sites": [["La", "2c", 0.25, 0.25, 0.2721], ["Ni", "2c", 0.25, 0.25, 0.5926], ["Pd", "2a", 0.75, 0.25, 0], ["Sn", "2c", 0.25, 0.25, 0.852], ["As", "2b", 0.75, 0.25, 0.5]], "relaxed_in": "r²SCAN", "starting_structure": "a calculated one from the Open Quantum Materials Database"}, "ground_state": {"method": "r²SCAN", "program": "dft", "energy_above_hull_meV_per_atom": 72, "magnetic_order": "none"}, "notes_on_the_results": {"notes": ["The free electrons' plasma energy is 3.60 eV (4.2 across c and 1.8 along c). The plasmon is given for light polarised across c, where the crystal conducts best. That polarisation's ε₁ first rises through zero at 2.15 eV, but with an ε₂ of 12 that is too damped to count as a plasmon. The lowest zero that is sharp, or has little loss, is the plasmon at 13.68 eV.", "Up to 8 eV, the mean ε₂ of the transitions between bands has a local peak of 13 at 3.7 eV. For light polarised across c, the ε₂ of the transitions between bands is already over 1 at 0.3 eV, the lowest energy that is looked at, so no onset is given. A clear window, in which it stays under 1 just above the plasmon, is looked for only where the plasmon lies under 5 eV.", "At 633 nm, depending on the polarisation, it reflects 51% across c and 58% along c, a contrast of 7 points.", "Between 0.5 and 5 eV, a small sphere of it in water absorbs with its most prominent peak at 2.92 eV, where its cross-section for each volume is 29 μm² per μm³ and ε is 1.3 + 7.2i for the polarisation that absorbs most. By 5 eV that cross-section has risen further, to 68. The sphere's plasmon needs ε₁ near −3.5 and a small ε₂.", "From 5.18 eV to 6.25 eV, ε₁ is negative for one polarisation and positive for another, and that is the widest of several such stretches. But to count as hyperbolic it has to be larger in size than ε₂ in both, and no such range is 0.05 eV wide. Within that stretch it comes nearest at 5.52 eV, where ε is −1.5 + 6.8i across c and 1.4 + 5.7i along c."]}, "run_times": {"this_property": ["r²SCAN single point with independent-particle optics (10 atoms, 294 k-points, 147-point k-mesh for the optics, 180 bands, k·p interpolation between the k-points): 2.2 min on 4 vCPUs (AMD EPYC)."]}}